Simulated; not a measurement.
{"formula": "BaRu2Ga9", "space_group": "P6/mmm", "property": "electric field gradients and quadrupole couplings", "method": {"name": "r²SCAN", "program": "dft", "known_error": "In our tests on 74 crystals, 83 quadrupole couplings of various elements lay typically 10% from the measured ones, and within 25% four times in five, though small ones can be far off."}, "notes": ["The gradients are for atoms at rest. Vzz is the tensor's principal value of largest size. A coupling is the size of eQVzz/h, for the isotope's tabulated quadrupole moment Q (Stone, IAEA, INDC(NDS)-0833, 2021). A site's number counts its element's sites in the structure's order."], "caution": "Some of these results are doubtful; see the notes after them.", "values": {"sites": {"Ba": {"Vzz_1e21_V_per_m2": 0.04}, "Ru": {"Vzz_1e21_V_per_m2": 4.99, "asymmetry": 0.0, "isotope": "101Ru", "quadrupole_coupling_size_MHz": 55.5, "highest_NQR_line_MHz": 16.7}, "Ga1": {"Vzz_1e21_V_per_m2": -20.8, "asymmetry": 0.18, "Vzz_axis": "at right angles to c (towards a neighbouring Ru)", "isotope": "69Ga", "quadrupole_coupling_size_MHz": 86.1, "highest_NQR_line_MHz": 43.3}, "Ga2": {"Vzz_1e21_V_per_m2": 4.79, "asymmetry": 0.1, "Vzz_axis": "at right angles to c", "isotope": "69Ga", "quadrupole_coupling_size_MHz": 19.8, "highest_NQR_line_MHz": 9.93}}}, "structure": {"cell": {"a": 8.189, "c": 3.917}, "sites": [["Ba", "1a", 0, 0, 0], ["Ru", "2c", "1/3", "2/3", 0], ["Ga", "3f", 0.5, 0, 0], ["Ga", "6m", 0.2074, 0.4148, 0.5]], "relaxed_in": "r²SCAN", "starting_structure": "a calculated one from the Alexandria database"}, "ground_state": {"method": "r²SCAN", "program": "dft", "energy_above_hull_meV_per_atom": 65, "magnetic_order": "none"}, "notes_on_the_results": {"notes": ["By Löwdin's projections, Ga1's p orbital along the axis of Vzz holds 0.84 electrons, and the two across it 0.56 each on average; Ga2's p orbital along the axis of Vzz holds 0.62 electrons, and the two across it 0.69 each on average. These counts move charge from anions to cations, so they compare only between sites with like neighbours, and to about 0.03 electron. In our tests such counts followed large changes of a gradient, but not always those of about 10%.", "At Ba and Ru, a coarser mesh of k-points may change the gradient by up to a quarter, or by 0.04 × 10²¹ V/m² where it is small.", "At Ba the asymmetry comes out as 0.00, and 137Ba's coupling and highest NQR line as 0.215 and 0.107 MHz. Only Vzz is given as a value, and it shows only that the gradient is near zero, since in a metal so small a one may be mostly the k-mesh's noise."]}, "run_times": {"this_property": ["r²SCAN single point with electric field gradients (12 atoms, 1,024 k-points): 9 s on 16 vCPUs (AMD EPYC).", "r²SCAN single point with electric field gradients (12 atoms, 468 k-points): 19 s on 4 vCPUs (AMD EPYC).", "r²SCAN single point (12 atoms, 468 k-points): 27 s on 4 vCPUs (AMD EPYC).", "Together these used 5.5 vCPU-minutes."]}}